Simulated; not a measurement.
{"formula": "Sr2RhPdAl6", "space_group": "R-3m", "property": "electric field gradients and quadrupole couplings", "method": {"name": "r²SCAN", "program": "our DFT code", "known_error": "In our tests on 74 crystals, 83 quadrupole couplings of various elements lay typically 10% from the measured ones, and within 25% four times in five, though small ones can be far off."}, "notes": ["The gradients are for atoms at rest. Vzz is the tensor's principal value of largest size. A coupling is the size of eQVzz/h, for the isotope's tabulated quadrupole moment Q (Stone, IAEA, INDC(NDS)-0833, 2021).", "The gradient at Pd is what is left of large parts that cancel. In our repeats of gradients over 0.3 × 10²¹ V/m² that passed our other checks, our DFT code's and VASP's sizes differed by over a quarter at 3 of 36 sites of Pd and 12 of 55 of Pt."], "caution": "Some of these results are doubtful; see the notes after them.", "values": {"sites": {"Sr": {"Vzz_1e21_V_per_m2": -5.61, "asymmetry": 0.0, "isotope": "87Sr", "quadrupole_coupling_size_MHz": 41.4, "highest_NQR_line_MHz": 6.9}, "Rh": {"Vzz_1e21_V_per_m2": 2.15, "asymmetry": 0.0}, "Pd": {"Vzz_1e21_V_per_m2": 3.85, "asymmetry": 0.0, "isotope": "105Pd", "quadrupole_coupling_size_MHz": 61.5, "highest_NQR_line_MHz": 18.4}, "Al": {"Vzz_1e21_V_per_m2": -3.67, "asymmetry": 0.3, "Vzz_axis": "towards a neighbouring Rh", "isotope": "27Al", "quadrupole_coupling_size_MHz": 13.0, "highest_NQR_line_MHz": 3.83}}}, "structure": {"cell": {"a": 6.59, "c": 17.18}, "sites": [["Sr", "6c", 0, 0, 0.2051], ["Rh", "3a", 0, 0, 0], ["Pd", "3b", 0, 0, 0.5], ["Al", "18h", 0.1362, 0.8638, 0.6159]], "relaxed_in": "r²SCAN", "starting_structure": "a calculated one from the Alexandria database"}, "ground_state": {"method": "r²SCAN", "program": "our DFT code", "energy_above_hull_meV_per_atom": 60, "magnetic_order": "none"}, "notes_on_the_results": {"notes": ["By Löwdin's projections, Al's p orbital along the axis of Vzz holds 0.79 electrons, and the two across it 0.70 each on average. These counts move charge from anions to cations, so they compare only between sites with like neighbours, and to about 0.03 electron. In our tests an imbalance of under 0.2 electron followed the gradient poorly.", "At Sr, Rh and Pd, a coarser mesh of k-points may change the gradient by up to a quarter, or by 0.04 × 10²¹ V/m² where it is small."]}, "run_times": {"this_property": ["Our DFT code, r²SCAN single point with electric field gradients, 2 runs (10 atoms): 5 s (1,024 k-points) and 10 s (2,000 k-points) on 16 vCPUs (AMD EPYC).", "Our DFT code, r²SCAN single point (10 atoms, 432 k-points): 16 s on 4 vCPUs (AMD EPYC).", "Together these used 5.1 vCPU-minutes."]}}